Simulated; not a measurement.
{"step": "cyclo[CCCH2CHCHCHCH2CH]* + O* → cyclo[CCCH2CHCHCCH2CH]* + OH*", "face": "Rh(111)", "about": "Part of a network of reactions for the thermal atomic layer deposition of Rh on itself. The slab was cut from the crystal at rev-vdW-DF2's lattice (a = 3.811 Å), and is 6.6 Å thick, with its lowest 50% of atoms held. In rev-vdW-DF2's tests of this slab with Cl, CO and an adatom, a finer k-mesh than the energies' moved an energy of adsorption by up to 0.01 eV (0.6%), a wider cell (where the site was the same) by 0.04 eV (2.1%), and more held layers by 0.06 eV (3.0%), where the percentages are of those energies' mean size. The clean slab has no moment in rev-vdW-DF2, but r²SCAN+rVV10 has a magnetic state that is 3 meV an atom lower, which isn't used.", "method": "Plane-wave PAW DFT in our DFT code. rev-vdW-DF2 made the structures and vibrations, from starts that learned potentials proposed, and r²SCAN+rVV10, optB88-vdW and RPBE are single points on those structures. optB88-vdW is close kin to rev-vdW-DF2, so their agreement shows little, and RPBE has no dispersion, so it binds large fragments too weakly. A star marks what is adsorbed. Each fragment is alone in its cell on a clean face, where a film that grows is crowded and rough. Energies are electronic, with no zero-point energy unless they say so. The slab is Rh64, with its lowest 32 atoms held, in a cell of 1.01 nm² by 22.5 Å, with a dipole correction. Its k-mesh is 2×2 shifted for structures and 3×3 shifted for energies, which are extrapolated from a Gaussian smearing of 0.2 eV. Each energy had a search for lower electronic states. rev-vdW-DF2's also tested for a magnet, and the other methods have spin only where it found one. Wavenumbers are with the slab held still, so by the reduced mass the stretch of a bond to one of its atoms is too low, by up to about half where that atom is much the lighter. Reactants and products are each at their lowest found, and apart, from runs that aren't among those timed here. Atoms count as bonded within 1.22 times the sum of their covalent radii plus 0.1 Å, and hollows of different stacking aren't told apart.", "search": "The learned potential PET-MAD began 18 scans and 40 guesses with the bonds half made, and refined the lowest, which it also tried at 24 other places. Another learned potential climbed from 32 copies of the lowest tops. DFT tried 2 of the lowest paths, and a lower one may exist. Moves between sites and conformers are taken to be faster than the step. One calculator jumped between all these structures, which is the likely cause of any warning on its trajectory's energy.", "known_errors": ["Against 15 barriers of small molecules on Ru, Rh, Ir and NiAl, derived from measurements (three are those of functionals that match molecular beams, one of them RPBE), the mean absolute error was 0.41 eV (46% of the mean size) in rev-vdW-DF2, 0.50 (55%) in r²SCAN+rVV10, 0.35 (39%) in optB88-vdW and 0.16 (18%) in RPBE. On average rev-vdW-DF2 put the 7 from the gas 0.56 eV (77%) too low, the 5 splittings on the surface 0.29 eV (31%) too low and the 3 recombinations 0.28 eV (22%) too high. In rev-vdW-DF2, 29 differences between them of over 0.2 eV (0.87 on average) were 58% off, and 86% had the right sign. So rev-vdW-DF2 missed our pass mark (0.2 eV and 25%, with differences under 50% off and 85% right in sign). RPBE met it. Trends between faces are barely tested. No measured case had a halogen, a precursor or a large ligand, or was on Mo or a silicide.", "A random 162 steps were searched again on PET-MAD alone, about three times as hard and from another seed. In rev-vdW-DF2 its top was over 0.1 eV lower (about 14% of a typical barrier) in 24, and that much higher in 11. Only 10 of the lower ones were converged saddles that lead to the products, and those were at most 0.5 eV lower.", "As a test of the program alone, VASP made r²SCAN+rVV10 single points on the same structures for 1099 steps of smaller fragments without spin. Its barriers differed from our DFT code's by a mean 0.004 eV (0.6% of their mean size), and by at most 0.03."], "outcome": "The top is a saddle that was converged on DFT's forces, with a negative curvature along its mode. DFT relaxations from its two sides gave the structures before and after it. Those could stop at 0.05 eV/Å, so either may be a shelf and no true minimum.", "top_above_the_reactants_eV": {"rev-vdW-DF2": 1.46, "r²SCAN+rVV10": 1.57, "optB88-vdW": 1.52, "RPBE": 1.54, "range": "0.11 eV, 7% of their mean size (0.11 eV without RPBE)"}, "reaction_energy_eV": {"rev-vdW-DF2": 0.21, "r²SCAN+rVV10": 0.18, "optB88-vdW": 0.33, "RPBE": 0.42, "range": "0.24 eV, 84% of their mean size (0.15 eV without RPBE)", "signs": "agree"}, "rates": {"about": "By transition-state theory, at kT/h over the highest in free energy of the top and the two sides, with no tunnelling, diffusion or count of equivalent paths. Where two fragments meet, a constant is per site, and is to be multiplied by both coverages. The adsorbate's atoms vibrate harmonically on a rigid slab, with imaginary modes and those under 50 cm⁻¹ raised to that, which understates the entropy of what is loosely bound.", "°C": [200, 300, 400], "forward": {"rev-vdW-DF2_zero_point_change_to_the_top_eV": -0.18, "rev-vdW-DF2_prefactor_over_the_top_at_300_°C_per_s": "8.6e+12", "log10_rate_constant_per_s": {"rev-vdW-DF2": [-0.7, 1.7, 3.4], "r²SCAN+rVV10": [-1.9, 0.7, 2.6], "optB88-vdW": [-1.4, 1.2, 3.0], "RPBE": [-1.7, 1.0, 2.8], "range": [1.2, 1.0, 0.8], "range_without_RPBE": [1.2, 1.0, 0.8]}}, "backward": {"rev-vdW-DF2_zero_point_change_to_the_top_eV": -0.11, "rev-vdW-DF2_prefactor_over_the_top_at_300_°C_per_s": "6.8e+12", "log10_rate_constant_per_s": {"rev-vdW-DF2": [0.7, 2.8, 4.3], "r²SCAN+rVV10": [-0.8, 1.6, 3.3], "optB88-vdW": [1.3, 3.4, 4.8], "RPBE": [2.0, 3.9, 5.3], "range": [2.8, 2.3, 2.0], "range_without_RPBE": [2.1, 1.8, 1.5]}}}, "in_rev-vdW-DF2": {"apart": {"cyclo[CCCH2CHCHCHCH2CH]*": "C to 2 Rh (×2); C to 1 Rh (×4)", "O*": "O to 3 Rh", "cyclo[CCCH2CHCHCCH2CH]*": "C to 2 Rh (×3); C to 1 Rh (×3)", "OH*": "O to 3 Rh"}, "along_the_path": {"before": {"eV_against_the_top_on_the_structures_mesh": -1.51, "parting_C10–H11_Å": 1.1, "forming_H11–O17_Å": 2.62, "bonded": "C to 2 Rh (×2); C to 1 Rh (×4); O to 3 Rh"}, "top": {"eV_against_the_top_on_the_structures_mesh": 0.0, "parting_C10–H11_Å": 1.45, "forming_H11–O17_Å": 1.23, "bonded": "C to 2 Rh (×2); C to 1 Rh (×4); O to 2 Rh"}, "after": {"eV_against_the_top_on_the_structures_mesh": -1.11, "parting_C10–H11_Å": 2.99, "forming_H11–O17_Å": 0.98, "bonded": "C to 2 Rh (×3); C to 1 Rh (×3); O to 2 Rh"}}, "at_the_top": {"bonds_to_the_slab_Å": {"C1–Rh(s)": [2.04, 2.16], "C2–Rh(s)": [2.06, 2.09], "C6–Rh(s)": [2.28], "C8–Rh(s)": [2.15], "C10–Rh(s)": [2.02], "C15–Rh(s)": [2.13], "O17–Rh(s)": [2.03, 2.04]}, "own_bonds_Å": {"C1–C2": 1.41, "C2–C3": 1.52, "C3–C6": 1.54, "C6–C8": 1.43, "C8–C10": 1.47, "C10–C12": 1.51, "C1–C15": 1.46, "C12–C15": 1.55, "H11–O17": 1.23}, "bader_charge_e": -1.0, "bader_charges_e": {"C1": -0.21, "C2": -0.19, "C3": 0.05, "C6": -0.09, "C8": -0.09, "C10": -0.24, "C12": 0.05, "C15": -0.06, "O17": -0.84}, "work_function_eV": {"clean": 5.43, "with_it": 4.52}, "d_band_centre_of_the_bonded_atoms_when_clean_eV": -1.77, "largest_move_of_a_slab_atom_Å": 0.24, "wavenumbers_cm-1": "1596i 144 160 186 228 250 285 296 308 370 388 404 424 448 474 531 570 593 660 692 720 759 794 822 840 886 916 940 980 1038 1082 1125 1148 1177 1186 1215 1245 1282 1306 1341 1352 1374 1397 1409 2862 2874 2942 2949 2959 2977 3024", "structure_Å": "C1 0.00 0.00 1.58; C2 -0.63 1.26 1.64; C3 -0.33 2.39 2.62; H4 -1.21 3.04 2.70; H5 -0.18 1.96 3.63; C6 0.88 3.28 2.31; H7 0.75 4.29 2.71; C8 2.25 2.88 2.19; H9 2.98 3.64 2.49; C10 2.79 1.53 1.99; H11 4.20 1.86 1.96; C12 2.29 0.34 2.80; H13 1.89 0.68 3.77; H14 3.15 -0.31 3.02; C15 1.25 -0.56 2.10; H16 1.13 -1.53 2.61; O17 5.24 2.43 1.63; Rh(s) -0.87 -1.10 0.11; Rh(s) 0.49 1.26 -0.09; Rh(s) -2.15 1.27 0.22; Rh(s) 1.75 3.58 0.22; Rh(s) 3.12 1.23 0.03; Rh(s) 1.85 -1.12 0.13; Rh(s) 5.89 1.25 0.11; Rh(s) 4.55 3.57 0.08"}}, "run_times": ["a search for a fragment's poses with the learned potential PET-MAD (80 atoms): 492 s on 16 vCPUs (AMD EPYC).", "a search for a step's saddles with the learned potential PET-MAD (81 atoms): 1,424 s on 16 vCPUs (AMD EPYC).", "rev-vdW-DF2 search for a saddle and its ends in our DFT code, with the learned potential PET-MAD choosing the steps (81 atoms): 691 s on 16 vCPUs (Intel Xeon).", "rev-vdW-DF2 relaxation of a slab in our DFT code (64 atoms): 27 s on 16 vCPUs (AMD EPYC).", "rev-vdW-DF2 single point on a slab in our DFT code, with a search for lower electronic states, 3 runs (64 to 81 atoms): 21 to 277 s each on 16 vCPUs (AMD EPYC).", "r²SCAN+rVV10 single point on a slab in our DFT code, with a search for lower electronic states, 2 runs (64 to 81 atoms): 103 to 207 s each on 16 vCPUs (AMD EPYC, Intel Xeon).", "optB88-vdW single point on a slab in our DFT code, with a search for lower electronic states, 2 runs (64 to 81 atoms): 43 s each on 16 vCPUs (AMD EPYC).", "RPBE single point on a slab in our DFT code, with a search for lower electronic states, 2 runs (64 to 81 atoms): 26 to 80 s each on 16 vCPUs (AMD EPYC, Intel Xeon).", "searches for saddles and their ends with a learned potential, and not DFT (81 atoms): 14 s on one shared H100.", "rev-vdW-DF2 force constants of an adsorbate by finite differences in our DFT code, 3 runs (81 atoms): 374 to 689 s each on 16 vCPUs (AMD EPYC)."]}